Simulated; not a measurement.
{"formula": "C10H8Cl2N2OSV", "space_group": "P-1", "property": "band gap", "method": {"name": "HSE06, without phonons or spin–orbit coupling", "program": "dft", "known_error": "In our tests on seven magnetic oxides of Ti or V, HSE06's gap was 0.9 to 2.2 eV wider than the measured one."}, "notes": ["Excitations within a partly filled d shell can absorb light far below this gap.", "Coordinates of k are in the reciprocal axes of the conventional cell.", "The remaining notes are on the crystal's structure and ground state.", "r²SCAN+rVV10 can choose the wrong magnetic order, or give one to a crystal that really has none."], "caution": "The crystal's structure or ground state is in some doubt; see the notes after the results.", "values": {"band_gap_eV": 3.44, "gap_type": "direct", "valence_top_at": "zone-boundary point k = (0, 0, 0.5)", "conduction_bottom_at": "zone-boundary point k = (0, 0, 0.5)", "least_direct_gap_eV": 3.44, "sizes_of_the_largest_moments_within_atomic_spheres_μB": {"V": 0.67, "O": 0.11}}, "structure": {"cell": {"a": 7.289, "b": 7.73, "c": 12.504, "alpha": 75.14, "beta": 78.17, "gamma": 63.14}, "sites": [["N", "2i", 0.1615, 0.4205, 0.1906], ["N", "2i", 0.3279, 0.3676, 0.3824], ["H", "2i", 0.0572, 0.2167, 0.1829], ["H", "2i", 0.0671, 0.0869, 0.8907], ["H", "2i", 0.1693, 0.6693, 0.6138], ["H", "2i", 0.2003, 0.8284, 0.4138], ["H", "2i", 0.2619, 0.5304, 0.9027], ["H", "2i", 0.2352, 0.3092, 0.6595], ["H", "2i", 0.3231, 0.1746, 0.9421], ["H", "2i", 0.3354, 0.128, 0.5054], ["V", "2i", 0.4395, 0.2097, 0.252], ["C", "2i", 0.0225, 0.3724, 0.1649], ["C", "2i", 0.0434, 0.239, 0.8776], ["C", "2i", 0.1275, 0.6107, 0.1715], ["C", "2i", 0.1543, 0.4857, 0.8822], ["C", "2i", 0.1867, 0.289, 0.9047], ["C", "2i", 0.2112, 0.584, 0.549], ["C", "2i", 0.2294, 0.6741, 0.4383], ["C", "2i", 0.2477, 0.3861, 0.5747], ["C", "2i", 0.2862, 0.5606, 0.3572], ["C", "2i", 0.3057, 0.2824, 0.4892], ["O", "2i", 0.3792, 0.0298, 0.2969], ["S", "2i", 0.3124, 0.664, 0.2136], ["Cl", "2i", 0.2333, 0.9099, 0.6913], ["Cl", "2i", 0.4273, 0.7765, 0.9325]], "relaxed_in": "r²SCAN+rVV10", "starting_structure": "a measured one from the Crystallography Open Database"}, "ground_state": {"method": "r²SCAN+rVV10", "program": "dft", "energy_above_hull_meV_per_atom": 263, "band_gap_eV": 1.8, "magnetic_order": "antiferromagnetic", "kind_of_order_is_decided_in_this_method": false}, "notes_on_the_results": {"notes": ["The valence bands are as high at Γ, to within 0.01 eV.", "The remaining notes are on the crystal's structure and ground state.", "The magnetic order is undecided, since the lowest states are too close to rank with confidence.", "The gap depends on the order: in r²SCAN+rVV10 and on the same k-points, another state, with a net moment of 1.0 μB per formula unit, has a gap that is 0.13 eV narrower."]}, "run_times": {"this_property": ["HSE06 single point with band energies (50 atoms, 18 k-points, bands at 6 k-points, spin-polarised): 89 s on 32 vCPUs (Intel Xeon)."]}}